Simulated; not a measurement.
{"series": "Al through openings in monolayer 1T-PtS₂", "what_changes": "the opening", "about": "These values are gathered from the members' own records, and the series may have further members that aren't given here. A pair of members is compared in the methods that have both. The methods disagree on it if two put it in opposite orders, each by more than any stated margin, and it's otherwise too close to tell if one is within that margin. Signs are counted likewise. A percentage is null where the mean size is within the margin. Agreement between methods doesn't show that they're right.", "quantities": [{"quantity": "the barrier for one neutral atom to pass through, from where it lands on the upper face (0 where it falls into the opening; a low one can hide a deep trap, as it leaves out the energy to get away), in eV", "methods_and_checks": ["Plane-wave PAW DFT in our DFT code, on a neutral, free-standing sheet. r²SCAN+rVV10 (in TaS₂ and NbS₂, rev-vdW-DF2) relaxed the minima and paths, which the learned potential PET-MAD-S 1.6 proposed, and the other functionals are single points at its structures. The barriers are unchecked, as we found no measured one for a metal's passage through a known opening. Against related measurements, mostly on supported sheets or bulk crystals, r²SCAN+rVV10 missed two of our marks. Taking a top under the free atom's energy plus 0.3 eV as passable, it gave 4 of 5 reported outcomes (3 of them inferred with DFT's help), but not the only one that was blocked, Au at bilayer silica. For K on graphene it gave a binding 46% (0.46 eV) stronger, and a height just over 7% lower, than those on graphite, against marks of 25% and 7%. It met our marks on 6 bond lengths in graphene's holes (1.2% off on average; 4 are EXAFS fits of N-doped carbon powders) and on adatoms' sites and magnetism (5 of 6 right, but not Co's site). The search can miss a lower path or minimum. A second one, with other random starts and twice the effort, moved 5 of 58 random cases' barriers by over 0.1 eV: one down by 0.4 eV (53%), and four up by 8 to 14%. Another learned potential led DFT to a barrier over 0.1 eV lower in 2 of 27 (by 4 to 5%), and to such a deeper minimum in 1 of 28 (by 7% of its binding). Cells about twice as large moved 10 barriers by 0.05 eV on average (1.5% of their mean, but 45% of the smallest), and their binding energies by up to 7%, though the cases that depend most on the k-mesh weren't among them. In 4 cases VASP, on the same structures, differed by up to 0.02 eV in the barrier (at most 8%) and up to 0.13 eV in the binding energy (29% of that one)."], "members": [{"member": "no defect", "note": "A trap lies on the path, out of which the atom has to climb about 2.7 eV in r²SCAN+rVV10, more than the barrier from above.", "r²SCAN+rVV10": 0.09, "HSE06+rVV10": 0.08, "rev-vdW-DF2": 0.04, "RPBE": 0.09}, {"member": "one S vacancy in the upper face", "note": "In r²SCAN+rVV10 the cell's moment is 1 μB at the upper landing and 3 at the top, so the barrier assumes that the spin changes freely on the way. The finer k-mesh moved r²SCAN+rVV10's barrier from 1.72 to 2.21 eV, so it probably depends on the cell's size too.", "r²SCAN+rVV10": 2.21, "HSE06+rVV10": 2.46, "rev-vdW-DF2": 2.23, "RPBE": 2.0}, {"member": "two S vacancies, one in each face and as close as they can be", "note": "A trap lies on the path, out of which the atom has to climb about 1.7 eV in r²SCAN+rVV10, more than the barrier from above. In r²SCAN+rVV10 the opening holds the atom 3.5 eV more tightly than the perfect sheet does, so getting away costs more than passing. ", "r²SCAN+rVV10": 0.58, "HSE06+rVV10": 0.56, "rev-vdW-DF2": 0.53, "RPBE": 0.51}], "agreement": {"margin": 0.1, "all methods": {"on_each_member's_sign": {"agree": 2, "disagree": 0, "too_close_to_tell": 1}, "on_each_pair's_order": {"agree": 3, "disagree": 0}}, "HSE06+rVV10 against r²SCAN+rVV10": {"on_each_member's_sign": {"agree": 2, "disagree": 0, "too_close_to_tell": 1}, "on_each_pair's_order": {"agree": 3, "disagree": 0}, "mean_difference": 0.0733, "mean_absolute_difference_as_percent_of_the_mean_size": 9.7, "mean_absolute_difference_in_changes_between_members_as_percent_of_their_mean_size": 12.7}, "rev-vdW-DF2 against r²SCAN+rVV10": {"on_each_member's_sign": {"agree": 2, "disagree": 0, "too_close_to_tell": 1}, "on_each_pair's_order": {"agree": 3, "disagree": 0}, "mean_difference": -0.0267, "mean_absolute_difference_as_percent_of_the_mean_size": 4.2, "mean_absolute_difference_in_changes_between_members_as_percent_of_their_mean_size": 3.3}, "RPBE against r²SCAN+rVV10": {"on_each_member's_sign": {"agree": 2, "disagree": 0, "too_close_to_tell": 1}, "on_each_pair's_order": {"agree": 3, "disagree": 0}, "mean_difference": -0.0933, "mean_absolute_difference_as_percent_of_the_mean_size": 9.7, "mean_absolute_difference_in_changes_between_members_as_percent_of_their_mean_size": 9.9}}}, {"quantity": "the atom's binding energy in the deepest minimum that was found at the opening with the sheet's atoms in their places, from the free atom (positive where it binds), in eV", "methods_and_checks": ["Plane-wave PAW DFT in our DFT code, on a neutral, free-standing sheet. r²SCAN+rVV10 (in TaS₂ and NbS₂, rev-vdW-DF2) relaxed the minima and paths, which the learned potential PET-MAD-S 1.6 proposed, and the other functionals are single points at its structures. The barriers are unchecked, as we found no measured one for a metal's passage through a known opening. Against related measurements, mostly on supported sheets or bulk crystals, r²SCAN+rVV10 missed two of our marks. Taking a top under the free atom's energy plus 0.3 eV as passable, it gave 4 of 5 reported outcomes (3 of them inferred with DFT's help), but not the only one that was blocked, Au at bilayer silica. For K on graphene it gave a binding 46% (0.46 eV) stronger, and a height just over 7% lower, than those on graphite, against marks of 25% and 7%. It met our marks on 6 bond lengths in graphene's holes (1.2% off on average; 4 are EXAFS fits of N-doped carbon powders) and on adatoms' sites and magnetism (5 of 6 right, but not Co's site). The search can miss a lower path or minimum. A second one, with other random starts and twice the effort, moved 5 of 58 random cases' barriers by over 0.1 eV: one down by 0.4 eV (53%), and four up by 8 to 14%. Another learned potential led DFT to a barrier over 0.1 eV lower in 2 of 27 (by 4 to 5%), and to such a deeper minimum in 1 of 28 (by 7% of its binding). Cells about twice as large moved 10 barriers by 0.05 eV on average (1.5% of their mean, but 45% of the smallest), and their binding energies by up to 7%, though the cases that depend most on the k-mesh weren't among them. In 4 cases VASP, on the same structures, differed by up to 0.02 eV in the barrier (at most 8%) and up to 0.13 eV in the binding energy (29% of that one)."], "members": [{"member": "no defect", "note": "In its deepest minimum the guest has taken the site of one Pt, which it has pushed 1.5 Å away. That minimum still counts, as that atom keeps at least half of its bonds.", "r²SCAN+rVV10": 4.61, "HSE06+rVV10": 4.46, "rev-vdW-DF2": 4.19, "RPBE": 3.88}, {"member": "one S vacancy in the upper face", "note": "In r²SCAN+rVV10 a minimum with an atom of the sheet out of its place lies 0.84 eV deeper. The finer k-mesh moved r²SCAN+rVV10's barrier from 1.72 to 2.21 eV, so it probably depends on the cell's size too.", "r²SCAN+rVV10": 4.17, "HSE06+rVV10": 4.3, "rev-vdW-DF2": 3.66, "RPBE": 3.01}, {"member": "two S vacancies, one in each face and as close as they can be", "note": "In r²SCAN+rVV10 a minimum with an atom of the sheet out of its place lies 0.11 eV deeper. ", "r²SCAN+rVV10": 5.36, "HSE06+rVV10": 5.45, "rev-vdW-DF2": 4.77, "RPBE": 4.34}], "agreement": {"margin": 0.1, "all methods": {"on_each_member's_sign": {"agree": 3, "disagree": 0}, "on_each_pair's_order": {"agree": 3, "disagree": 0}}, "HSE06+rVV10 against r²SCAN+rVV10": {"on_each_member's_sign": {"agree": 3, "disagree": 0}, "on_each_pair's_order": {"agree": 3, "disagree": 0}, "mean_difference": 0.0233, "mean_absolute_difference_as_percent_of_the_mean_size": 2.6, "mean_absolute_difference_in_changes_between_members_as_percent_of_their_mean_size": 23.5}, "rev-vdW-DF2 against r²SCAN+rVV10": {"on_each_member's_sign": {"agree": 3, "disagree": 0}, "on_each_pair's_order": {"agree": 3, "disagree": 0}, "mean_difference": -0.507, "mean_absolute_difference_as_percent_of_the_mean_size": 10.7, "mean_absolute_difference_in_changes_between_members_as_percent_of_their_mean_size": 14.3}, "RPBE against r²SCAN+rVV10": {"on_each_member's_sign": {"agree": 3, "disagree": 0}, "on_each_pair's_order": {"agree": 3, "disagree": 0}, "mean_difference": -0.97, "mean_absolute_difference_as_percent_of_the_mean_size": 20.6, "mean_absolute_difference_in_changes_between_members_as_percent_of_their_mean_size": 36.1}}}]}